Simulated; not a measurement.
{"formula": "AgV2Br8", "space_group": "C2/m", "property": "magnetic ground state among collinear orders", "method": {"name": "r²SCAN+U+rVV10 (U = 1 eV on V)", "program": "dft", "known_error": "On oxides and halides with a U in our tests, it told rightly whether a magnet has a net moment or is an antiferromagnet in 158 of 184, missed measured ordered moments by 0.3 μB on average, and gave an order to 10 of 11 that really have none. Its competing phases and elements may have used any of our builds. Put on one zero, their energies agreed within 0.13 meV per atom in nine of ten, but about one magnetic run in fifty ended in another state."}, "notes": ["The moments are spins alone, and a site's is that within a sphere whose radius is about 0.4 of its atom's shortest bond.", "A label such as Br1 counts that element's sites, in the structure's order.", "The polarisation is averaged over about 0.1 eV."], "caution": "Some of these results are doubtful; see the notes after them.", "values": {"magnetic_order": "ferromagnetic", "kind_of_order_is_decided_in_this_method": true, "net_moment_μB_per_formula_unit": 3.0, "magnetisation_T": 0.1, "site_moments_μB": {"Ag": -0.05, "V": 1.54, "Br1": -0.07, "Br2": -0.06, "Br3": -0.04}, "spin_polarisation_at_fermi_level_percent": 100, "whole_band_gap_of_the_insulating_spin_eV": 2.92, "list_of_orders": [{"order": "parallel spins", "energy_meV_per_magnetic_atom": 0}, {"order": "spins opposed in none of the V–V pairs at 4.77 Å, none at 4.89 Å and all at 6.42 Å", "energy_meV_per_magnetic_atom": 17.5}, {"order": "spins opposed in none of the V–V pairs at 4.77 Å, all at 4.89 Å and none at 6.42 Å", "energy_meV_per_magnetic_atom": 26}, {"order": "spins opposed in all of the V–V pairs at 4.77 Å, none at 4.89 Å and none at 6.42 Å", "energy_meV_per_magnetic_atom": 33}]}, "structure": {"cell": {"a": 13.736, "b": 7.736, "c": 6.423, "beta": 92.43}, "sites": [["Ag", "2a", 0, 0, 0], ["V", "4i", 0.1704, 0, 0.6273], ["Br", "4i", 0.1714, 0, 0.2614], ["Br", "4i", 0.3304, 0, 0.7564], ["Br", "8j", 0.0876, 0.2471, 0.7423]], "relaxed_in": "r²SCAN+U+rVV10 (U = 1 eV on V)", "starting_structure": "a calculated one from the Alexandria database"}, "ground_state": {"method": "r²SCAN+U+rVV10", "program": "dft", "energy_above_hull_meV_per_atom": 108}, "notes_on_the_results": {"notes": ["By their coarse meshes of k-points, the list's energies can be several meV off.", "The crystal's relaxation moved far from the starting structure.", "This is the lowest state found from 18 collinear starts. The list's distances and energies, per V, are from rougher runs with fewer k-points, on the structure relaxed from parallel spins. With the two compared states relaxed and with the full k-points, the best other state lies 15.4 meV per V higher. The list leaves out further states, from +36 up.", "The electrons with a U may settle in several states, and this is the lowest that a search found in this cell.", "The ground state's Fermi level lies about 0.3 eV below a gap of about 1.2 eV, with 1 hole between them for every 11 atoms. It is a half-metal, with its gap in the minority spin.", "The crystal comes out as a metal with its U, which suits insulators: a U favours moments, and an order of charges or orbitals that would open a gap can be missed."]}}